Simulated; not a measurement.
{"material": "Mo₅Si₃ on InAs(001)", "family": "metallic compounds on III–V and II–VI semiconductors", "design": {"semiconductor": "InAs", "face": "(001)", "contact": "Mo5Si3"}, "name": "Mo₅Si₃ on InAs(001)", "semiconductor": "InAs", "semiconductor_face": "(001)", "contact": "Mo5Si3", "contact_structure": "relaxed from COD 1537674", "contact_space_group": "I4/mcm", "spin": "none, so any magnetic order is left out", "terminating_element": null, "segregated_element": null, "method": "Periodic cells of alternating semiconductor and contact, each with two interfaces and its own orientation of the contact, which takes the strain. The learned potential PET-MAD chose each cell's endings and arrangement. Our DFT code then relaxed all but the semiconductor's middle in r²SCAN (PAW, 480 eV). A barrier joins r²SCAN's Fermi level to the bulk's HSE06 band edges through the electrostatic potential in that middle, with spin–orbit coupling in the valence edge. It and the interface energy are means of the cell's two interfaces. The interface energy is against the bulk semiconductor and the strained contact, whose strain energy is the learned potential's, at the chemical potentials given, which are in the middle of any range that is left free, and against the pure element for any added atoms. That with no reservoir has each cell at the potentials that favour it least, of those that the two crystals allow. A relaxation has settled once its forces are under 0.12 eV/Å and the next step promises under 0.03 eV, or once they are under 0.35 eV/Å and two steps have gained under 0.03 eV.", "check_against_measurements": {"summary": "This method failed its comparison with measurements on such contacts. Against 47 published barriers of cleanly laid contacts on III–V crystals, nearly all pure metals and two on an antimony-covered face, it was 0.30 eV off (root mean square), and 0.19 eV too low on average. The difference between two contacts on one crystal was 0.22 eV off, which is worse than the 0.17 eV of predicting none, though the difference between two semiconductors under one metal did beat that. These compounds, the ordered alloys and interface energies are unchecked. So these values are this method's, and aren't known to be a real contact's.", "properties": {}}, "notes": ["with one cell, the barrier is that of the arrangement found, and another search could give a different one", "arsenic's chemical potential is against its layers as r²SCAN relaxed them, which lie much further apart than in grey arsenic", "every interface is clean and at 0 K; the search lets the outer 3 to 4 Å of each crystal mix, which for a reactive metal can take up most or all of the contact, as that may be only 11 Å thick", "the search is short and can miss the lowest arrangement, and the barriers have no image lowering or band bending", "the k-mesh is shifted to leave out the zone's centre, so states at a band's very edge aren't sampled; a negative barrier means that the Fermi level lies in the band, and its size is rough", "VASP supplied the band edges' small steps from the k-mesh to the true extrema, and the spin–orbit shift"], "caution": "Some of these results are doubtful; see the notes after them.", "electron_barrier_eV": -0.3, "hole_barrier_eV": 0.55, "hse06_band_gap_eV": 0.25, "interface_energy_J_per_m2": 1.44, "interface_energy_with_no_reservoir_J_per_m2": 1.7, "values_are": "means over the cells", "cells_without_a_result": 0, "barrier_standard_error_eV": 0.14, "barrier_standard_error_is": "from the 0.14 eV by which such a contact's cells usually scatter", "chemical_potentials_against_the_elements_eV": {"In": -0.39, "As": -0.39, "Mo": -0.32, "Si": -0.53}, "cells": [{"contact_face": "(100)", "contact_strains_percent": [0.2, -1.3], "area_angstrom2": 93.3, "formula": "As46In41Mo57Si32", "electron_barrier_eV": -0.3, "hole_barrier_eV": 0.55, "interface_energy_J_per_m2": 1.44, "k_mesh": [4, 4, 1], "largest_force_eV_per_angstrom": 0.126, "relaxation_settled": true, "thickest_mixed_layer_angstrom": 0.2, "contact_atoms": 89, "contact_atoms_over_3.6_angstrom_from_the_semiconductors": 56, "structure_from_the_learned_potential": {"lattice_angstrom": [[4.319, 8.638, 0.0], [-8.638, 4.319, 0.0], [2.568, 1.829, 39.578]], "species": ["Mo", "Mo", "Mo", "Mo", "Si", "Si", "Si", "Mo", "Mo", "Si", "Mo", "Mo", "Mo", "Mo", "Mo", "Mo", "Si", "Si", "Si", "Si", "Mo", "Mo", "Mo", "Mo", "As", "Mo", "In", "As", "As", "As", "As", "In", "In", "In", "In", "In", "As", "As", "As", "As", "As", "In", "In", "In", "In", "In", "As", "As", "As", "As", "As", "In", "In", "In", "In", "In", "As", "As", "As", "As", "As", "In", "In", "In", "In", "In", "As", "As", "As", "As", "As", "In", "In", "In", "In", "In", "As", "As", "As", "As", "As", "In", "In", "In", "In", "In", "As", "As", "As", "As", "As", "In", "In", "In", "In", "In", "As", "As", "As", "As", "As", "In", "In", "In", "In", "In", "As", "As", "As", "As", "As", "As", "Mo", "Mo", "Mo", "Mo", "Si", "Si", "Si", "Si", "Mo", "Mo", "Mo", "Mo", "Mo", "Mo", "Mo", "Mo", "Si", "Si", "Si", "Si", "Mo", "Mo", "Mo", "Mo", "Mo", "Mo", "Mo", "Mo", "Si", "Si", "Si", "Si", "Mo", "Mo", "Mo", "Mo", "Mo", "Mo", "Si", "Si", "Mo", "Mo", "Si", "Si", "Mo", "Mo", "Mo", "Mo", "Si", "Si", "Si", "Si", "Mo", "Mo", "Mo", "Mo", "Mo", "Mo", "Mo", "Mo", "Si", "Si", "Si", "Si"], "cartesian_positions_angstrom": [[-6.442, 7.2, -17.185], [-2.359, 9.974, -17.19], [1.951, 7.821, -17.157], [-2.155, 5.005, -17.116], [2.082, 5.336, -16.409], [-2.256, 7.49, -16.408], [-4.404, 8.593, -16.404], [-4.395, 3.209, -16.389], [-6.579, 4.271, -16.365], [-0.091, 6.407, -16.38], [-2.257, 2.129, -16.353], [-0.117, 1.023, -16.336], [-0.215, 8.86, -15.626], [-4.52, 11.075, -15.615], [0.025, 3.993, -15.553], [-4.265, 6.111, -15.539], [-6.948, 6.338, -14.868], [-1.93, 10.856, -14.872], [2.326, 8.74, -14.8], [-2.535, 4.05, -14.636], [-3.017, 8.745, -14.34], [-5.775, 8.418, -14.307], [1.432, 6.519, -14.298], [-1.534, 6.313, -14.266], [-5.197, 4.264, -13.981], [-3.925, 2.027, -13.733], [-0.693, 2.011, -13.394], [-4.609, 10.505, -13.142], [-0.186, 8.178, -13.1], [-4.048, 6.817, -13.036], [0.178, 4.691, -13.029], [-6.708, 6.549, -11.7], [-1.544, 10.693, -11.528], [2.001, 6.569, -11.404], [-1.958, 6.351, -11.369], [-2.645, 2.188, -11.227], [-6.466, 4.309, -10.151], [2.138, 4.311, -9.981], [-2.12, 8.614, -9.955], [2.151, 8.652, -9.822], [-2.157, 4.301, -9.769], [-4.324, 8.65, -8.452], [-8.547, 4.284, -8.455], [-4.422, 4.381, -8.401], [0.066, 4.27, -8.334], [-0.028, 8.618, -8.314], [-0.016, 10.834, -6.887], [-4.331, 6.518, -6.883], [-4.305, 10.789, -6.902], [0.018, 2.094, -6.878], [0.001, 6.444, -6.848], [2.16, 6.478, -5.344], [-2.16, 2.16, -5.344], [-2.16, 6.478, -5.344], [-2.16, 10.797, -5.344], [-6.478, 6.478, -5.344], [2.16, 8.638, -3.818], [-2.16, 4.319, -3.818], [-2.16, 8.638, -3.818], [-6.478, 4.319, -3.818], [2.16, 4.319, -3.818], [-4.319, 8.638, -2.29], [0.0, 0.0, -2.29], [0.0, 4.319, -2.29], [0.0, 8.638, -2.29], [-4.319, 4.319, -2.29], [-4.319, 10.797, -0.764], [0.0, 2.16, -0.764], [0.0, 6.478, -0.764], [-4.319, 2.16, -0.764], [-4.319, 6.478, -0.764], [-2.16, 6.478, 0.764], [-2.16, 10.797, 0.764], [-6.478, 6.478, 0.764], [2.16, 6.478, 0.764], [-2.16, 2.16, 0.764], [-2.16, 8.638, 2.29], [-6.478, 4.319, 2.29], [2.16, 4.319, 2.29], [2.16, 8.638, 2.29], [-2.16, 4.319, 2.29], [0.0, 4.319, 3.818], [0.0, 8.638, 3.818], [-4.319, 4.319, 3.818], [-4.319, 8.638, 3.818], [4.319, 8.638, 3.818], [0.0, 6.478, 5.344], [-4.319, 2.16, 5.344], [-4.319, 6.478, 5.344], [-4.319, 10.797, 5.344], [0.0, 2.16, 5.344], [-6.503, 6.603, 6.818], [2.184, 6.468, 6.905], [-2.15, 2.157, 6.924], [-2.16, 6.4, 6.787], [-2.161, 10.742, 6.869], [-6.703, 4.411, 8.211], [-1.964, 8.471, 8.32], [2.244, 8.625, 8.466], [2.066, 4.315, 8.542], [-2.121, 4.396, 8.511], [-4.522, 4.358, 9.583], [-4.184, 8.359, 9.738], [0.19, 8.202, 10.076], [0.02, 0.169, 10.122], [-0.08, 4.997, 10.227], [-0.696, 10.664, 10.742], [-3.195, 10.607, 10.839], [-1.524, 2.906, 11.861], [-5.833, 5.272, 11.912], [-2.26, 7.011, 11.93], [2.237, 4.907, 11.991], [0.375, 6.794, 12.592], [-3.872, 9.021, 12.744], [0.209, 1.02, 12.821], [-4.111, 3.154, 12.838], [2.455, 8.216, 13.256], [0.312, 9.272, 13.359], [-4.007, 11.51, 13.382], [-1.835, 10.408, 13.445], [0.303, 3.921, 13.556], [-1.863, 4.982, 13.58], [-6.162, 7.189, 13.615], [-4.009, 6.081, 13.643], [-6.281, 4.216, 14.25], [-1.98, 2.047, 14.253], [-1.727, 7.955, 14.262], [2.599, 5.815, 14.316], [-0.019, 5.969, 15.094], [-4.34, 8.122, 15.172], [0.656, 1.925, 15.175], [-3.653, 4.074, 15.2], [1.094, 8.146, 15.607], [3.858, 8.362, 15.618], [-3.255, 10.318, 15.629], [-0.427, 10.504, 15.633], [-2.58, 6.216, 16.205], [1.717, 4.069, 16.205], [-1.08, 3.824, 16.183], [-5.412, 5.985, 16.218], [-2.192, 1.613, 16.721], [-6.517, 3.775, 16.719], [-1.484, 8.421, 16.721], [2.829, 6.269, 16.746], [0.203, 6.411, 17.606], [-4.116, 8.57, 17.626], [-3.884, 3.624, 17.634], [0.427, 1.466, 17.628], [0.317, 9.332, 18.335], [-4.0, 11.504, 18.339], [-1.84, 5.019, 18.37], [-6.167, 7.182, 18.372], [-1.843, 10.417, 18.331], [2.474, 8.258, 18.344], [-4.003, 6.102, 18.372], [0.313, 3.944, 18.371], [-1.948, 7.491, 19.096], [2.361, 5.335, 19.112], [-6.051, 4.7, 19.099], [-1.729, 2.537, 19.102], [-3.642, 9.515, 19.965], [0.664, 7.339, 19.987], [-4.356, 2.683, 19.962], [-0.041, 0.53, 19.98], [-3.249, 4.905, 20.55], [1.07, 2.746, 20.552], [-4.76, 7.304, 20.543], [-0.426, 5.129, 20.551], [-2.579, 11.634, 21.033], [1.731, 9.453, 21.029], [-1.093, 9.209, 21.036], [3.222, 7.043, 21.04], [-2.204, 7.034, 21.587], [2.139, 4.855, 21.608], [-5.813, 5.193, 21.576], [-1.488, 3.016, 21.585]]}, "structure_relaxed_in_r2scan": {"lattice_angstrom": [[4.319, 8.638, 0.0], [-8.638, 4.319, 0.0], [2.586, 1.834, 39.61]], "species": ["Mo", "Mo", "Mo", "Mo", "Si", "Si", "Si", "Mo", "Mo", "Si", "Mo", "Mo", "Mo", "Mo", "Mo", "Mo", "Si", "Si", "Si", "Si", "Mo", "Mo", "Mo", "Mo", "As", "Mo", "In", "As", "As", "As", "As", "In", "In", "In", "In", "In", "As", "As", "As", "As", "As", "In", "In", "In", "In", "In", "As", "As", "As", "As", "As", "In", "In", "In", "In", "In", "As", "As", "As", "As", "As", "In", "In", "In", "In", "In", "As", "As", "As", "As", "As", "In", "In", "In", "In", "In", "As", "As", "As", "As", "As", "In", "In", "In", "In", "In", "As", "As", "As", "As", "As", "In", "In", "In", "In", "In", "As", "As", "As", "As", "As", "In", "In", "In", "In", "In", "As", "As", "As", "As", "As", "As", "Mo", "Mo", "Mo", "Mo", "Si", "Si", "Si", "Si", "Mo", "Mo", "Mo", "Mo", "Mo", "Mo", "Mo", "Mo", "Si", "Si", "Si", "Si", "Mo", "Mo", "Mo", "Mo", "Mo", "Mo", "Mo", "Mo", "Si", "Si", "Si", "Si", "Mo", "Mo", "Mo", "Mo", "Mo", "Mo", "Si", "Si", "Mo", "Mo", "Si", "Si", "Mo", "Mo", "Mo", "Mo", "Si", "Si", "Si", "Si", "Mo", "Mo", "Mo", "Mo", "Mo", "Mo", "Mo", "Mo", "Si", "Si", "Si", "Si"], "cartesian_positions_angstrom": [[-6.449, 7.204, -17.168], [-2.36, 9.97, -17.256], [1.936, 7.828, -17.17], [-2.161, 5.001, -17.122], [2.073, 5.344, -16.4], [-2.261, 7.477, -16.414], [-4.407, 8.597, -16.417], [-4.401, 3.23, -16.435], [-6.592, 4.283, -16.377], [-0.1, 6.393, -16.376], [-2.271, 2.126, -16.37], [-0.126, 1.026, -16.361], [-0.226, 8.87, -15.653], [-4.509, 11.106, -15.641], [0.016, 3.975, -15.544], [-4.254, 6.101, -15.527], [-6.958, 6.291, -14.822], [-1.956, 10.891, -14.946], [2.309, 8.76, -14.808], [-2.568, 4.028, -14.634], [-2.972, 8.785, -14.393], [-5.796, 8.366, -14.334], [1.427, 6.562, -14.303], [-1.54, 6.279, -14.255], [-5.244, 4.3, -14.004], [-4.029, 2.029, -13.765], [-0.71, 1.965, -13.412], [-4.648, 10.465, -13.181], [-0.199, 8.169, -13.12], [-3.952, 6.892, -13.077], [0.264, 4.68, -13.045], [-6.66, 6.618, -11.777], [-1.55, 10.727, -11.52], [1.996, 6.574, -11.393], [-1.946, 6.334, -11.341], [-2.662, 2.173, -11.295], [-6.478, 4.368, -10.151], [2.161, 4.314, -9.951], [-2.127, 8.617, -9.938], [2.139, 8.672, -9.817], [-2.153, 4.258, -9.776], [-4.316, 8.663, -8.426], [-8.541, 4.301, -8.467], [-4.429, 4.383, -8.424], [0.071, 4.273, -8.344], [-0.033, 8.621, -8.315], [-0.015, 10.84, -6.878], [-4.328, 6.513, -6.874], [-4.306, 10.81, -6.887], [0.014, 2.104, -6.867], [-0.001, 6.446, -6.84], [2.16, 6.478, -5.344], [-2.16, 2.16, -5.344], [-2.16, 6.478, -5.344], [-2.16, 10.797, -5.344], [-6.478, 6.478, -5.344], [2.16, 8.638, -3.818], [-2.16, 4.319, -3.818], [-2.16, 8.638, -3.818], [-6.478, 4.319, -3.818], [2.16, 4.319, -3.818], [-4.319, 8.638, -2.29], [0.0, 0.0, -2.29], [0.0, 4.319, -2.29], [0.0, 8.638, -2.29], [-4.319, 4.319, -2.29], [-4.319, 10.797, -0.764], [0.0, 2.16, -0.764], [0.0, 6.478, -0.764], [-4.319, 2.16, -0.764], [-4.319, 6.478, -0.764], [-2.16, 6.478, 0.764], [-2.16, 10.797, 0.764], [-6.478, 6.478, 0.764], [2.16, 6.478, 0.764], [-2.16, 2.16, 0.764], [-2.16, 8.638, 2.29], [-6.478, 4.319, 2.29], [2.16, 4.319, 2.29], [2.16, 8.638, 2.29], [-2.16, 4.319, 2.29], [0.0, 4.319, 3.818], [0.0, 8.638, 3.818], [-4.319, 4.319, 3.818], [-4.319, 8.638, 3.818], [4.319, 8.638, 3.818], [0.0, 6.478, 5.344], [-4.319, 2.16, 5.344], [-4.319, 6.478, 5.344], [-4.319, 10.797, 5.344], [0.0, 2.16, 5.344], [-6.499, 6.598, 6.832], [2.182, 6.44, 6.927], [-2.152, 2.142, 6.94], [-2.161, 6.388, 6.804], [-2.161, 10.73, 6.876], [-6.742, 4.396, 8.203], [-1.92, 8.477, 8.303], [2.239, 8.608, 8.478], [2.023, 4.297, 8.555], [-2.109, 4.378, 8.514], [-4.529, 4.341, 9.546], [-4.189, 8.483, 9.644], [0.201, 8.224, 10.142], [0.005, 0.129, 10.169], [-0.15, 5.062, 10.344], [-0.692, 10.688, 10.735], [-3.199, 10.621, 10.884], [-1.534, 2.863, 11.862], [-5.856, 5.272, 11.916], [-2.313, 7.058, 11.925], [2.271, 4.92, 11.971], [0.373, 6.85, 12.644], [-3.856, 9.078, 12.811], [0.218, 1.016, 12.872], [-4.113, 3.13, 12.873], [2.46, 8.225, 13.296], [0.327, 9.29, 13.393], [-4.01, 11.523, 13.451], [-1.813, 10.408, 13.507], [0.294, 3.94, 13.544], [-1.868, 4.981, 13.562], [-6.158, 7.203, 13.607], [-4.022, 6.09, 13.631], [-6.263, 4.252, 14.283], [-1.957, 2.07, 14.288], [-1.717, 7.927, 14.276], [2.572, 5.804, 14.322], [-0.036, 5.937, 15.104], [-4.348, 8.098, 15.165], [0.673, 1.98, 15.177], [-3.638, 4.102, 15.192], [1.078, 8.134, 15.65], [3.885, 8.4, 15.672], [-3.262, 10.307, 15.682], [-0.415, 10.524, 15.696], [-2.57, 6.237, 16.22], [1.732, 4.09, 16.234], [-1.084, 3.809, 16.211], [-5.422, 5.965, 16.231], [-2.195, 1.595, 16.758], [-6.515, 3.756, 16.754], [-1.472, 8.438, 16.748], [2.843, 6.295, 16.77], [0.219, 6.435, 17.617], [-4.11, 8.59, 17.623], [-3.884, 3.636, 17.635], [0.431, 1.452, 17.63], [0.323, 9.333, 18.377], [-3.994, 11.506, 18.39], [-1.831, 5.031, 18.368], [-6.161, 7.187, 18.371], [-1.84, 10.415, 18.376], [2.48, 8.258, 18.39], [-3.996, 6.111, 18.364], [0.321, 3.952, 18.375], [-1.954, 7.498, 19.124], [2.366, 5.341, 19.139], [-6.049, 4.717, 19.117], [-1.72, 2.547, 19.115], [-3.632, 9.523, 20.003], [0.669, 7.353, 20.006], [-4.352, 2.684, 19.949], [-0.039, 0.532, 19.995], [-3.236, 4.921, 20.541], [1.069, 2.762, 20.549], [-4.76, 7.304, 20.534], [-0.428, 5.144, 20.547], [-2.568, 11.67, 21.059], [1.743, 9.452, 21.051], [-1.082, 9.216, 21.059], [3.22, 7.037, 21.065], [-2.222, 7.064, 21.617], [2.149, 4.853, 21.651], [-5.795, 5.221, 21.596], [-1.472, 3.03, 21.6]]}}], "notes_on_the_results": {"notes": ["in cell 1 the two interfaces together are rich in the semiconductor's anions, as the search could choose among a face's endings and add atoms; a real contact with fewer to draw on could have another barrier", "at electron barriers under 0.11 eV the Fermi level is inside r²SCAN's own conduction band, whose electrons may hold the barrier up", "the search could add or remove atoms at the chemical potentials given, as if from a reservoir, and the interface energy includes what that gained; had the two crystals been their only source, with pure elements left over, the same cells would give 1.70 J/m², or less if those elements reacted in turn"]}, "run_times": ["structure search with the learned potential PET-MAD, 2 runs (171 to 176 atoms): 950 to 1,665 s each on 16 vCPUs (AMD EPYC).", "r²SCAN relaxation in our DFT code (176 atoms): 507 s on 16 vCPUs (AMD EPYC).", "r²SCAN single point in our DFT code (176 atoms): 717 s on 60 vCPUs (AMD EPYC)."]}